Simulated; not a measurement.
{"material": "amorphous HfAl₂O₅", "defect": "Ca in place of Hf", "method": "These results are calculated by density functional theory, in the hybrid HSE06 unless a key names another functional. The film is modelled by 6 periodic cells, with no surface, which were chosen from 8 for a low energy and a wide gap. First the learned potential PET-MAD-S 1.6 quenched them from the melt at about 70 K/ps, with springs to keep hot anions from pairing. r²SCAN then aged each by keeping whichever of over 100 local disturbances lowered it, and r²SCAN+rVV10 relaxed it to zero stress. Plain r²SCAN then relaxed its atoms once more. Each site is a random Hf atom of a cell. The film only relaxes about the defect, and isn't melted or annealed with it, so an impurity that was there during growth may be bonded otherwise. Our plane-wave PAW DFT code relaxed each charge at fixed volume and spin, first in r²SCAN (500 eV) from distorted starts and from the neighbouring charges' structures, and then in HSE06 (450 eV) from the best of those, at the k-point (¼, ¼, ¼), with Γ too for the band edges. Spin–orbit coupling and zero-point motion are left out. Charged cells have Kumagai and Oba's correction, and vertical levels that of Gake et al., both in our own code, with the film's dielectric constants from perturbation theory in r²SCAN, at Γ in one to three of its cells.", "known_error": "In our tests, mostly on vacancies, H and main-group guests in oxides and nitrides, a site's thermodynamic level in HSE06 moved by 0.05 eV in VASP at the same structures (root mean square), by 0.2 in a cell four times as large, and by 0.2 with 60% more starts, which moved a mean of six sites by 0.1. Most hardly moved, and a few by 1 eV or more. Those starts moved HSE06's vertical levels by 0.4 eV, and formation energies in both HSE06 and r²SCAN by 0.2, apart from two sites in Si₃N₄. Where we compared them, HSE06's gaps of such cells lay from about 1.5 eV under measured ones (SiO₂ and AlN) to about 1 over (Nb₂O₅), so whether a level near an edge is in a real film's gap isn't settled.", "check_against_measurements": "In HSE06, eleven vertical levels in amorphous oxides were 0.9 eV from measured absorption, photoemission and detrapping energies (root mean square), which misses our bar of 0.6, though an absorption also has the attraction that these leave out. The error in a change was 1.2 eV, against 2.1 for predicting none. HSE06's thermodynamic levels in two silicate glasses failed against redox potentials in melts: under 80% of pairs were in order, and changes were worse than predicting none. A melt compensates each charge and these cells don't, and the errors follow the defect's charge, by about 1 eV for each unit.", "definitions": "A level is the Fermi level at which two relaxed charges are equal in energy, whatever barrier lies between them. A vertical level keeps the atoms of its first charge, and has no attraction between electron and hole. Each method's edges are its own highest filled and lowest empty levels of the same cell with nothing added. They can be tail states, and they and the film's own traps can lie on the miscoordinated atoms that a fast quench leaves. U is the level at which a charge gains an electron less that at which it loses one. It is given only at sites where every carrier is on or beside the defect, and the spin on the Ca changes in both steps with no bond between anions made or broken, so its mean needn't be the difference of the mean levels. A carrier counts as spread if under about half of it lies in a sphere of 15 atoms' volume. So small a cell can't hold a shallow, hydrogen-like state. A state with no unpaired electron is spin-restricted. Each method has its own state of each charge, which is the lowest that it found, except that one with a spread carrier has to be 0.7 eV lower to count, and one with a carrier trapped elsewhere 0.5 eV. Charges that weren't tried can be lower, as the film itself can trap further carriers. A bond is any contact within 0.45 Å of the covalent radii's sum that no third atom bridges at over 80°. Formation energies have the Fermi level at the method's own valence edge, and exchange atoms with fcc Ca and hcp Hf. They leave out what the glass itself gained, where undoing the defect shows a gain. If the Ca held all the change, its formal valence would be the charge plus 4. An atom's spin or share is that in its Voronoi cell.", "charges_tried": ["0", "−1", "−2"], "site": "3 of 6", "place_angstrom": [1.92, 1.95, 1.38], "bonds_of_the_Hf_that_was_there_in_r2scan": "O at 2.01, O at 2.06, O at 2.07, O at 2.09, O at 2.15, O at 2.22 Å", "the_host_cells_atoms_by_number_of_bonds_in_r2scan": {"Al": {"4": 9, "5": 15, "6": 4}, "Hf": {"6": 4, "7": 8, "8": 2}, "O": {"2": 1, "3": 47, "4": 22}}, "structure_before_relaxing_made_from_the_r2scan_host": {"lattice_angstrom": [[10.481, 0.263, -0.038], [0.264, 10.59, -0.136], [-0.039, -0.135, 10.837]], "positions_angstrom": {"Al1": [2.54, 3.18, 4.39], "Al2": [7.61, 3.88, 3.61], "Al3": [4.09, 4.8, 6.17], "Al4": [2.14, 8.14, 10.09], "Al5": [4.67, 5.15, 3.28], "Al6": [9.76, 1.92, 10.57], "Al7": [1.59, 0.49, 8.94], "Al8": [3.72, 10.26, 3.5], "Al9": [9.7, 6.68, 6.04], "Al10": [6.31, 9.16, 2.06], "Al11": [3.95, 3.42, 10.56], "Al12": [9.69, 4.06, 1.84], "Al13": [10.24, 7.91, 8.89], "Al14": [7.59, 6.3, 1.47], "Al15": [4.96, 1.39, 8.42], "Al16": [0.6, 8.87, 3.81], "Al17": [2.54, 2.82, 7.79], "Al18": [7.03, 5.8, 5.54], "Al19": [2.71, 5.88, 8.88], "Al20": [3.35, 7.82, 2.44], "Al21": [9.65, 8.5, 0.91], "Al22": [8.26, 8.24, 3.76], "Al23": [1.1, 8.61, 6.72], "Al24": [0.82, 0.79, 4.53], "Al25": [1.73, 5.48, 1.15], "Al26": [1.81, 6.0, 4.28], "Al27": [3.59, 10.35, 6.35], "Al28": [10.05, 3.88, 5.13], "Hf29": [7.59, 8.49, 7.12], "Hf30": [4.67, 6.72, 10.85], "Hf31": [9.55, 1.03, 7.12], "Hf32": [7.17, 3.52, 10.49], "Hf33": [4.58, 7.74, 7.24], "Hf34": [7.5, 0.05, 9.79], "Hf35": [8.48, 0.85, 2.29], "Hf36": [7.74, 6.49, 9.3], "Hf37": [5.11, 1.92, 2.23], "Hf38": [4.42, 10.18, 0.06], "Hf39": [10.28, 4.29, 8.42], "Hf40": [7.05, 3.12, 7.06], "Hf41": [6.4, 0.3, 5.38], "O42": [5.92, 7.19, 5.9], "O43": [7.96, 4.56, 1.71], "O44": [9.86, 8.2, 7.03], "O45": [2.31, 8.97, 3.36], "O46": [3.54, 5.99, 7.27], "O47": [9.78, 6.16, 9.02], "O48": [5.51, 3.45, 0.78], "O49": [1.46, 7.47, 8.39], "O50": [1.8, 4.37, 8.51], "O51": [10.19, 2.38, 1.48], "O52": [0.83, 7.2, 5.14], "O53": [5.82, 8.59, 0.39], "O54": [3.98, 3.45, 3.28], "O55": [5.61, 10.54, 9.31], "O56": [8.08, 6.46, 7.06], "O57": [5.83, 0.27, 1.38], "O58": [9.23, 0.88, 9.25], "O59": [10.29, 5.06, 6.48], "O60": [0.83, 10.07, 7.77], "O61": [8.57, 6.69, 4.64], "O62": [2.51, 3.87, 0.84], "O63": [0.13, 5.12, 1.5], "O64": [9.0, 2.91, 7.6], "O65": [8.76, 10.03, 0.68], "O66": [7.3, 4.57, 8.74], "O67": [1.02, 1.2, 10.51], "O68": [7.99, 1.82, 0.42], "O69": [9.35, 3.62, 10.21], "O70": [10.23, 0.31, 3.19], "O71": [5.78, 4.56, 6.37], "O72": [2.15, 6.3, 10.61], "O73": [7.14, 7.6, 2.54], "O74": [0.38, 8.28, 10.57], "O75": [5.58, 1.7, 6.75], "O76": [7.02, 2.29, 3.01], "O77": [7.91, 10.47, 7.52], "O78": [7.94, 1.5, 5.73], "O79": [4.77, 8.89, 3.0], "O80": [2.9, 8.75, 6.54], "O81": [3.98, 2.82, 8.86], "O82": [4.47, 6.33, 1.99], "O83": [0.94, 2.09, 8.15], "O84": [2.09, 6.49, 2.61], "O85": [7.81, 9.14, 5.25], "O86": [3.59, 5.64, 4.64], "O87": [0.47, 9.8, 5.34], "O88": [3.74, 1.65, 11.16], "O89": [6.23, 7.64, 8.49], "O90": [0.09, 1.95, 5.62], "O91": [8.02, 4.15, 5.43], "O92": [2.73, 9.84, 9.73], "O93": [4.16, 5.06, 9.86], "O94": [9.83, 8.37, 2.75], "O95": [8.5, 8.55, 9.11], "O96": [3.12, 0.86, 7.83], "O97": [5.28, 9.72, 6.41], "O98": [4.96, 0.77, 4.01], "O99": [6.61, 2.11, 9.07], "O100": [3.21, 0.46, 2.07], "O101": [6.57, 5.88, 0.04], "O102": [3.09, 3.32, 6.12], "O103": [1.64, 2.03, 3.42], "O104": [3.3, 8.44, 0.77], "O105": [1.22, 4.37, 4.44], "O106": [2.6, 0.41, 5.05], "O107": [7.59, 10.04, 3.11], "O108": [8.67, 7.14, 0.4], "O109": [3.78, 7.56, 9.22], "O110": [6.33, 5.11, 3.8], "O111": [9.38, 3.67, 3.52], "Ca112": [1.92, 1.95, 1.38]}}, "gap_in_hse06_ev": 5.73, "gap_in_r2scan_ev": 4.53, "levels": [{"charges": "0/−1", "above_valence_edge_in_hse06_ev": 1.25, "below_conduction_edge_in_hse06_ev": 4.48, "above_valence_edge_in_r2scan_ev": 0.24, "notes_on_hse06": ["Here the spin changes on the atoms beside the Ca, and hardly on the Ca itself."]}, {"charges": "−1/−2", "above_valence_edge_in_hse06_ev": 1.48, "below_conduction_edge_in_hse06_ev": 4.25, "above_valence_edge_in_r2scan_ev": 0.8, "notes_on_hse06": ["Here the spin changes on the atoms beside the Ca, and hardly on the Ca itself."]}], "vertical_levels": [{"from_charge": "−1", "to_charge": "−2", "above_valence_edge_in_hse06_ev": 3.37, "below_conduction_edge_in_hse06_ev": 2.36}], "states_in_hse06": [{"charge": "0", "unpaired_electrons": 0, "carriers": "on or beside the defect", "lowest_of_the_charges_tried_at_fermi_levels": "below 1.25 eV", "formation_energy_in_r2scan_ev": 5.97, "bonds_of_the_added_Ca": "O at 2.21, O at 2.23, O at 2.26, O at 2.26, O at 2.37, O at 2.57 Å", "new_bonds_between_anions": ["O67–O83 at 1.47 Å"], "other_minima": [{"uncorrected_energy_over_this_in_hse06_ev": 0.16, "unpaired_electrons": 2, "carriers": "some trapped elsewhere in the film"}], "unpaired_electrons_tried_in_either_method": [0, 2], "starts": {"HSE06": 4, "r²SCAN": 15}, "largest_force_ev_per_angstrom": 0.023, "relaxed_positions_of_atoms_that_moved_over_0.15_angstrom": {"Al6": [9.58, 1.99, 10.44], "Al7": [1.67, 0.28, 8.81], "Al16": [0.57, 9.1, 3.58], "Hf31": [9.41, 0.96, 7.12], "Hf39": [10.17, 4.4, 8.41], "O51": [10.1, 2.25, 1.28], "O52": [0.91, 7.06, 5.36], "O62": [2.66, 3.96, 0.84], "O67": [1.0, 1.74, 9.75], "O83": [0.88, 2.09, 8.32], "O88": [3.92, 1.61, 11.06], "O90": [0.12, 1.92, 5.77], "O92": [2.54, 9.93, 9.96], "O100": [3.42, 0.45, 2.06], "O111": [9.4, 3.5, 3.48]}}, {"charge": "−1", "unpaired_electrons": 1, "carriers": "on or beside the defect", "lowest_of_the_charges_tried_at_fermi_levels": "above 1.25 eV and below 1.48 eV", "formation_energy_in_r2scan_ev": 6.21, "correction_included_in_hse06_ev": 0.35, "bonds_of_the_added_Ca": "O at 2.21, O at 2.26, O at 2.27, O at 2.30, O at 2.32, O at 2.40 Å", "atoms_with_most_spin": [{"atom": "O67", "spin": 0.48, "from_the_added_atom_angstrom": 2.3, "bonds": "Al at 1.81, Al at 1.84, Ca at 2.30 Å"}, {"atom": "O83", "spin": 0.47, "from_the_added_atom_angstrom": 4.3, "bonds": "Al at 1.83, Al at 1.98, Hf at 2.31, Hf at 2.56 Å"}], "other_minima": [{"uncorrected_energy_over_this_in_hse06_ev": 0.56, "unpaired_electrons": 1}], "unpaired_electrons_tried_in_either_method": [1], "starts": {"HSE06": 3, "r²SCAN": 11}, "largest_force_ev_per_angstrom": 0.022, "relaxed_positions_of_atoms_that_moved_over_0.15_angstrom": {"Al6": [9.65, 1.96, 10.47], "Al16": [0.55, 9.09, 3.59], "O51": [10.01, 2.26, 1.37], "O52": [0.9, 7.06, 5.36], "O62": [2.7, 3.99, 0.86], "O63": [0.22, 4.98, 1.45], "O67": [0.95, 1.62, 10.06], "O68": [7.87, 1.8, 0.3], "O88": [3.93, 1.62, 11.06], "O92": [2.57, 9.93, 9.89], "O100": [3.4, 0.46, 2.06]}}, {"charge": "−2", "unpaired_electrons": 0, "lowest_of_the_charges_tried_at_fermi_levels": "above 1.48 eV", "formation_energy_in_r2scan_ev": 7.01, "correction_included_in_hse06_ev": 0.96, "bonds_of_the_added_Ca": "O at 2.14, O at 2.19, O at 2.28, O at 2.28, O at 2.41, O at 2.45 Å", "unpaired_electrons_tried_in_either_method": [0], "starts": {"HSE06": 2, "r²SCAN": 8}, "largest_force_ev_per_angstrom": 0.028, "relaxed_positions_of_atoms_that_moved_over_0.15_angstrom": {"Al16": [0.56, 9.06, 3.61], "O51": [9.9, 2.3, 1.48], "O52": [0.9, 7.06, 5.33], "O62": [2.72, 4.0, 0.86], "O63": [0.23, 4.98, 1.4], "O67": [0.89, 1.25, 10.37], "O68": [7.85, 1.76, 0.31], "O88": [3.93, 1.62, 11.07], "O100": [3.4, 0.46, 2.07], "O103": [1.69, 1.98, 3.58]}}]}